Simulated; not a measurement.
{"formula": "La2ScInO6", "space_group": "P2_1/c", "property": "orbital make-up of the electronic states", "method": {"name": "r²SCAN, with Löwdin's projections of the states", "program": "our DFT code", "known_error": "In our tests on 61 crystals, our DFT code and VASP agreed within 0.05 eV on a centre and 1 point on a share nine times in ten, but another choice of orbitals often changes a share by 10 to 60% of itself, and typically moves a centre by 0.1 eV, or by 0.3 for an early metal's d and 0.7 for a metal's p."}, "notes": ["Our DFT code projects the states on free atoms' orbitals, made orthogonal by Löwdin's method, and our own script averages over energy, so counts and shares are approximate.", "A shell's centre is the mean energy of the middle 80% of its filled states, over all its element's atoms, and its marks are the means around their 10% and 90% points. Its count includes its share of the bonds, so a formally empty shell has one too.", "What a shell has below the lowest energy that is counted, as in the 2s bands of N, O and F, is left out, so its count can be short.", "Energies are from the valence-band top, and states are counted down to −12 eV, or −17 for In 5s. A shell may have gaps between its marks, so its centre is a mean and needn't be a level. Weight in a distant band can pull a mark far out, and the centre too.", "The shares of the highest filled and the lowest empty state are means over any states that are degenerate with them. Those within 0.3 eV can differ, since a flatter band nearby can outweigh that state.", "The rest of the states lies in shells that aren't named, such as most elements' outer s, or in no orbital, as between the atoms. Most metals' empty p shells aren't projected on, so their neighbours' counts and shares take in part of that weight.", "The d shells of La and Sc are wide enough to take in part of the neighbours' states, so their weight in the filled states can be too high.", "The f shell of La is empty in the free atom, so its count is mixed in from other states, and its weight in the filled states depends much on the projection.", "r²SCAN puts the empty f levels of La too low, so their share of the lowest empty states can be too high.", "These states are calculated without spin–orbit coupling, which would split In 5p.", "The remaining notes are on the crystal's structure and ground state.", "The gap in r²SCAN is typically 20 to 30% too narrow, by our tests."], "values": {"filled_shells": {"La 5d": {"electrons_per_atom": 1.2, "centre_eV": -2.15, "lower_mark_eV": -3.7, "upper_mark_eV": -0.9}, "La 4f": {"electrons_per_atom": 0.2, "centre_eV": -1.33, "lower_mark_eV": -2.9, "upper_mark_eV": -0.5}, "Sc 3d": {"electrons_per_atom": 1.2, "centre_eV": -2.13, "lower_mark_eV": -3.5, "upper_mark_eV": -1.0}, "In 5s": {"electrons_per_atom": 0.5, "centre_eV": -4.77, "lower_mark_eV": -4.9, "upper_mark_eV": -3.6}, "In 5p": {"electrons_per_atom": 0.7, "centre_eV": -2.85, "lower_mark_eV": -3.4, "upper_mark_eV": -1.5}, "O 2p": {"electrons_per_atom": 4.9, "centre_eV": -1.58, "lower_mark_eV": -3.3, "upper_mark_eV": -0.4}}, "shares_within_0.3_eV_of_the_valence_band_top_percent": {"O 2p": 92, "La 5d": 2, "La 4f": 1, "the rest": 4}, "shares_within_0.3_eV_of_the_conduction_band_bottom_percent": {"La 4f": 45, "Sc 3d": 31, "La 5d": 12, "O 2p": 5, "In 5s": 3, "In 5p": 1, "the rest": 4}, "shares_of_the_highest_filled_state_percent": {"O 2p": 94, "La 5d": 1, "the rest": 5}, "shares_of_the_lowest_empty_state_percent": {"Sc 3d": 35, "La 5d": 29, "La 4f": 24, "In 5p": 4, "O 2p": 4, "the rest": 5}}, "structure": {"cell": {"a": 5.706, "b": 5.872, "c": 9.969, "beta": 124.92}, "sites": [["La", "4e", 0.2638, 0.0488, 0.7507], ["Sc", "2a", 0, 0, 0], ["In", "2d", 0.5, 0, 0.5], ["O", "4e", 0.1403, 0.0385, 0.2457], ["O", "4e", 0.2536, 0.7056, 0.0574], ["O", "4e", 0.3504, 0.1971, 0.0545]], "relaxed_in": "r²SCAN", "starting_structure": "a calculated one from the Alexandria database"}, "ground_state": {"method": "r²SCAN", "program": "our DFT code", "energy_above_hull_meV_per_atom": 0, "magnetic_order": "none"}, "run_times": {"this_property": ["Our DFT code, r²SCAN single point with density of states (20 atoms, 75 k-points, 700-point k-mesh for the density of states): 44 s on 16 vCPUs (AMD EPYC)."]}}